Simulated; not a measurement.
{"formula": "SrAgZn2", "space_group": "R3m", "property": "electric field gradients and quadrupole couplings", "method": {"name": "r²SCAN", "program": "dft", "known_error": "In our tests on 74 crystals, 83 quadrupole couplings of various elements lay typically 10% from the measured ones, and within 25% four times in five, though small ones can be far off."}, "notes": ["The gradients are for atoms at rest. Vzz is the tensor's principal value of largest size. A coupling is the size of eQVzz/h, for the isotope's tabulated quadrupole moment Q (Stone, IAEA, INDC(NDS)-0833, 2021). A site's number counts its element's sites in the structure's order."], "caution": "Some of these results are doubtful; see the notes after them.", "values": {"sites": {"Sr": {"Vzz_1e21_V_per_m2": -5.13, "asymmetry": 0.0, "isotope": "87Sr", "quadrupole_coupling_size_MHz": 37.8, "highest_NQR_line_MHz": 6.31}, "Ag": {"Vzz_1e21_V_per_m2": 12.3, "asymmetry": 0.0}, "Zn1": {"Vzz_1e21_V_per_m2": 6.23, "asymmetry": 0.0, "Vzz_axis": "along c", "isotope": "67Zn", "quadrupole_coupling_size_MHz": 18.4, "highest_NQR_line_MHz": 5.52}, "Zn2": {"Vzz_1e21_V_per_m2": 6.24, "asymmetry": 0.0, "Vzz_axis": "along c", "isotope": "67Zn", "quadrupole_coupling_size_MHz": 18.4, "highest_NQR_line_MHz": 5.52}}}, "structure": {"cell": {"a": 4.464, "c": 16.394}, "sites": [["Sr", "3a", 0, 0, 0], ["Ag", "3a", 0, 0, 0.1952], ["Zn", "3a", 0, 0, 0.4942], ["Zn", "3a", 0, 0, 0.8047]], "relaxed_in": "r²SCAN", "starting_structure": "a calculated one from the Alexandria database"}, "ground_state": {"method": "r²SCAN", "program": "dft", "energy_above_hull_meV_per_atom": 51, "magnetic_order": "none"}, "notes_on_the_results": {"notes": ["At Sr and Ag, a coarser mesh of k-points may change the gradient by up to a quarter, or by 0.04 × 10²¹ V/m² where it is small."]}, "run_times": {"this_property": ["r²SCAN single point with electric field gradients, 2 runs (4 atoms): 20 s (5,324 k-points) and 33 s (12,800 k-points) on 16 vCPUs (AMD EPYC)."]}}